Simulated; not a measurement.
{"formula": "Y5CoZn4", "space_group": "P4/mmm", "property": "altermagnetism and spin splitting", "method": {"name": "r²SCAN", "program": "dft", "known_error": "Its classing of a given order agreed with a second analysis for all 137 antiferromagnets in our tests, so it is as sure as the calculated order and structure."}, "notes": ["The remaining notes are on the crystal's structure and ground state.", "r²SCAN can give a metal moments that are too large, or that the real one lacks, and can choose the wrong order."], "caution": "The crystal's structure or ground state is in some doubt; see the notes after the results.", "structure": {"cell": {"a": 3.526, "c": 17.733}, "sites": [["Y", "1a", 0, 0, 0], ["Y", "2g", 0, 0, 0.2029], ["Y", "2g", 0, 0, 0.4079], ["Co", "1d", 0.5, 0.5, 0.5], ["Zn", "2h", 0.5, 0.5, 0.1015], ["Zn", "2h", 0.5, 0.5, 0.3046]], "relaxed_in": "r²SCAN", "starting_structure": "a calculated one from the Alexandria database"}, "values": {"is_altermagnet": false, "largest_spin_moment_within_a_sphere_μB": 1.56}, "ground_state": {"method": "r²SCAN", "program": "dft", "energy_above_hull_meV_per_atom": 0, "magnetic_order": "antiferromagnetic", "kind_of_order_is_decided_in_this_method": false}, "notes_on_the_results": {"notes": ["In the calculated order, spins are parallel out to 17.63 Å, and opposed in all of the Co–Co pairs at 17.73 Å and in none at 17.98 Å. The real crystal's pattern can be another.", "It isn't an altermagnet, since a translation takes one spin's atoms to the other's, which makes the two spins' bands the same at every k-point. None of the orders that were searched is one.", "The remaining notes are on the crystal's structure and ground state.", "The magnetic order is undecided, since the lowest states are too close to rank with confidence."]}}